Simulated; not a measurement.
{"formula": "Sr2ScGaS5", "space_group": "Cmc2_1", "property": "lattice thermal conductivity", "of": {"temperature_K": 600}, "method": {"name": "the phonons' Boltzmann equation with three-phonon, four-phonon and isotope scattering, and wave-like tunnelling between branches, on forces from r²SCAN", "program": "The DFT code, phono3py 4.13 and FourPhonon 1.3, with our own scripts for the force constants", "known_error": "In our test of r²SCAN near 300 K on 7 crystals with such strongly damped phonons, it was typically a factor of 1.4 from the measured value, and mostly too low."}, "notes": ["The crystal is taken as perfectly ordered, and any mixing of its elements on one kind of site, as in a solid solution, would usually lower the conductivity, and greatly if their masses differ widely.", "The conductivity is a mean over directions, for the perfect lattice as it is at 0 K, whether or not that survives to this temperature.", "The force constants were fitted to the forces in 78 randomly displaced supercells, with Born charges found by perturbation theory with r²SCAN.", "The strongest bonds set the cubic forces' share, which says little of a loosely held atom.", "The carriers' medians are weighted by the heat that each mode carries, and that of the free path needn't be the product of the other two. These medians follow whichever modes still carry the heat, so more scattering can raise them.", "The carriers' speed along a direction is only its part that way, and the figures that name no direction are of the mean.", "Branches are counted from the lowest at each wavevector.", "The phonons' mesh has 390 wavevectors, and a listed mode's share of the heat is that of all its equivalent wavevectors together. The modes nearest Γ also stand for the longer waves that the mesh misses, so their shares, and those of the lowest frequencies, depend on the mesh. The four-phonon rates are sampled at random, so the lifetime and share of a mode that is scattered mostly that way can be far off.", "Tunnelling between branches is in the conductivity, and is left out of the shares of the heat and of the medians.", "An element's sites are numbered in the order in which the structure lists them.", "Wavevectors q are in the reciprocal axes of the conventional cell.", "The remaining notes are on the crystal's structure and ground state.", "The gap in r²SCAN is typically 20 to 30% too narrow, by our tests."], "caution": "Some of these results are doubtful; see the notes after them.", "values": {"conductivity_W_per_m_K": 1.3, "conductivity_by_axis_W_per_m_K": {"a": 2.2, "b": 0.79, "c": 0.95}, "isotopically_pure_conductivity_W_per_m_K": 1.3, "conductivity_in_100_nm_grains_W_per_m_K": 1.1, "conductivity_by_axis_within_one_100_nm_grain_W_per_m_K": {"a": 2.0, "b": 0.65, "c": 0.77}, "frequency_below_which_heat_is_carried_in_100_nm_grains_cm-1": {"50%": 60, "90%": 167}, "percent_of_heat_by_the_lowest_three_branches_in_100_nm_grains": 49, "lattice_thermal_diffusivity_mm2_per_s": 0.75, "isochoric_heat_capacity_MJ_per_m3_K": 1.77, "heat_carriers": {"median_free_path_nm": 9.4, "median_speed_km_per_s": 2.5, "median_lifetime_ps": 4.1, "percent_of_heat_capacity_that_carries_half_the_heat": 0.91}, "heat_carriers_along_the_best_direction": {"median_speed_km_per_s": 1.8, "median_lifetime_ps": 2.5, "percent_of_heat_capacity_that_carries_half_the_heat": 1.8}, "heat_carriers_along_the_worst_direction": {"median_speed_km_per_s": 2.2, "median_lifetime_ps": 8.0, "percent_of_heat_capacity_that_carries_half_the_heat": 0.14}, "frequency_below_which_heat_is_carried_cm-1": {"50%": 47, "90%": 157}, "percent_of_heat_by_frequency_cm-1": {"0 to 25": 15, "25 to 50": 37, "50 to 75": 14, "75 to 100": 11, "100 to 125": 8, "125 to 150": 5, "150 to 175": 2, "175 to 200": 2, "200 to 225": 2, "over 225": 4}, "percent_of_heat_by_branch": {"1": 18, "2": 19, "3": 20, "4": 4, "5": 4, "6": 2, "7 to 54": 33}, "modes_that_carry_the_most_heat": [{"branch": 3, "at": "q = (1/13, 0, 0)", "equivalent_wavevectors": 2, "frequency_cm-1": 38, "speed_km_per_s": 5.6, "lifetime_ps": 14, "percent_of_heat": 4.4}, {"branch": 3, "at": "q = (0, 0, 1/5)", "equivalent_wavevectors": 2, "frequency_cm-1": 24, "speed_km_per_s": 4.4, "lifetime_ps": 20, "percent_of_heat": 2.9}, {"branch": 2, "at": "q = (1/13, 1/3, 1/5)", "equivalent_wavevectors": 8, "frequency_cm-1": 32, "speed_km_per_s": 2.8, "lifetime_ps": 13, "percent_of_heat": 2.9}, {"branch": 2, "at": "q = (1/13, 0, 1/5)", "equivalent_wavevectors": 4, "frequency_cm-1": 25, "speed_km_per_s": 2.8, "lifetime_ps": 21, "percent_of_heat": 2.6}, {"branch": 3, "at": "q = (1/13, 1/3, 0)", "equivalent_wavevectors": 4, "frequency_cm-1": 47, "speed_km_per_s": 5.0, "lifetime_ps": 6.3, "percent_of_heat": 2.5}, {"branch": 3, "at": "q = (0, 1/3, 1/5)", "equivalent_wavevectors": 4, "frequency_cm-1": 39, "speed_km_per_s": 4.2, "lifetime_ps": 8.1, "percent_of_heat": 2.2}, {"branch": 2, "at": "q = (0, 1/3, 0)", "equivalent_wavevectors": 2, "frequency_cm-1": 19, "speed_km_per_s": 3.0, "lifetime_ps": 24, "percent_of_heat": 2.0}, {"branch": 1, "at": "q = (1/13, 0, 1/5)", "equivalent_wavevectors": 4, "frequency_cm-1": 25, "speed_km_per_s": 2.8, "lifetime_ps": 15, "percent_of_heat": 1.9}], "heat_capacity_weighted_anharmonic_linewidth_percent_of_frequency": 4.2, "cubic_forces_at_classical_thermal_displacements_percent_of_harmonic": 28, "four_phonon_percent_of_heat_carrying_phonons_scattering": 15, "tunnelling_percent_of_conductivity": 19}, "structure": {"cell": {"a": 3.861, "b": 17.436, "c": 12.265}, "sites": [["Sr", "4a", 0, 0.1177, 0], ["Sr", "4a", 0, 0.1299, 0.3634], ["Sc", "4a", 0, 0.2101, 0.6566], ["Ga", "4a", 0, 0.4404, 0.2476], ["S", "4a", 0, 0.0502, 0.6421], ["S", "4a", 0, 0.2919, 0.0191], ["S", "4a", 0, 0.3131, 0.3046], ["S", "4a", 0, 0.3509, 0.678], ["S", "4a", 0, 0.4989, 0.9062]], "relaxed_in": "r²SCAN", "starting_structure": "a calculated one from the Alexandria database"}, "ground_state": {"method": "r²SCAN", "program": "dft", "energy_above_hull_meV_per_atom": 13, "magnetic_order": "none"}, "notes_on_the_results": {"notes": ["The conductivity would be 17% higher without four-phonon scattering, and 2% lower in the relaxation-time approximation.", "Our own correction for the longest sound waves, which phono3py's mesh samples poorly, gives 12% of the conductivity.", "The grains' walls are taken to scatter every phonon. The conductivity in grains includes 0.25 W/(m K) of tunnelling, which was calculated again with the walls' scattering added to the modes' widths. The values by axis within one grain include tunnelling.", "Tunnelling isn't calculated again for the mean values without four-phonon scattering and with one isotope of each element, but is held at 0.25 W/(m K).", "By the fitted force constants, the lowest optical mode at Γ is 57 cm⁻¹, with 41% of its kinetic energy on Sr (24% on Sr1 and 17% on Sr2), 35% on S (13% on S1) and 15% on Ga; and the lowest mode of the waves that double the cell, at q = (0, 0, 1/2), is 36 cm⁻¹, moving the atoms mostly along b, with 43% of its kinetic energy on Sr (22% on Sr2 and 21% on Sr1), 33% on S and 14% on Ga. Under 40 cm⁻¹ the fit can be off by tens of cm⁻¹, and can hide a weak instability. A mode can be low because its atoms are heavy, so these shares needn't show which atom is held most loosely.", "At 600 K its phonons are strongly damped. Heat then also shifts their frequencies, which is left out, and can change the value by a third or more.", "A separate calculation of its harmonic spectrum, by frozen waves, found no imaginary mode at its own wavevectors."]}, "run_times": {"this_property": ["Drawing of randomly displaced supercells: 2 s on 4 vCPUs (AMD EPYC).", "r²SCAN single point, 82 runs: from 8 s (72 atoms, 6 k-points) to 69 s (90 atoms, 2×2×2 k-mesh) on 16 vCPUs, summing to 31 min.", "r²SCAN DFPT permittivity and Born charges with their ground state (18 atoms, 40 k-points, further k-points of its own for the field's response): 45 s on 16 vCPUs (AMD EPYC).", "phono3py and FourPhonon, phonon Boltzmann transport with three-phonon scattering and randomly sampled four-phonon processes, after a fit of force constants to given forces (18 atoms, 390 three-phonon q-points): 4.3 min on 16 vCPUs (AMD EPYC).", "Together these used 9.6 vCPU-hours."]}}